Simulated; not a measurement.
{"formula": "Ca8Mn5Ti3O24", "space_group": "P4/mmm", "property": "relaxed structure and formation energy", "method": {"name": "r²SCAN+U (U = 1.7 eV on Mn and 1.4 eV on Ti)", "program": "dft", "known_error": "On oxides and halides with a U in our tests, it missed measured formation enthalpies by 0.03 eV per atom and volumes by 1% on average. Its competing phases and elements may have used any of our builds. Put on one zero, their energies agreed within 0.13 meV per atom in nine of ten, but about one magnetic run in fifty ended in another state."}, "notes": ["A learned potential took the relaxation's first steps, and DFT finished it. No distortion of lower symmetry was looked for, except any that an order of spins or orbitals brings, so the crystal may be unstable against one.", "The hull is built from a list of measured and predicted phases of these elements, in the same method. Most of those were relaxed by a learned potential and then loosely by DFT, which in a few left the potential's cell as it was.", "The energies of the metals with a U, and of O₂, F₂ and Cl₂, each have a shift that is fitted to measured formation enthalpies.", "A label such as Mn1 counts that element's sites, in the structure's order.", "The formation energy is relative to fcc Ca, Mn's fitted energy, Ti's fitted energy and O₂'s fitted energy.", "In our tests on oxides, the gap in r²SCAN with a U missed measured ones by 0.5 eV on average, and was about as often too wide as too narrow.", "r²SCAN+U can choose the wrong magnetic order, or give one to a crystal that really has none."], "caution": "Some of these results are doubtful; see the notes after them.", "structure": {"cell": {"a": 7.557, "c": 7.55}, "sites": [["Ca", "8r", 0.2481, 0.2481, 0.2442], ["Mn", "1a", 0, 0, 0], ["Mn", "1b", 0, 0, 0.5], ["Mn", "1c", 0.5, 0.5, 0], ["Mn", "2f", 0, 0.5, 0], ["Ti", "1d", 0.5, 0.5, 0.5], ["Ti", "2e", 0, 0.5, 0.5], ["O", "2g", 0, 0, 0.2486], ["O", "2h", 0.5, 0.5, 0.2446], ["O", "4i", 0, 0.5, 0.2446], ["O", "4l", 0.2495, 0, 0], ["O", "4m", 0.2456, 0, 0.5], ["O", "4n", 0.2496, 0.5, 0], ["O", "4o", 0.2494, 0.5, 0.5]], "relaxed_in": "r²SCAN+U (U = 1.7 eV on Mn and 1.4 eV on Ti)", "before_relaxation": {"source": "a calculated one from the Materials Project", "space_group": "P4/mmm", "cell": {"a": 7.682, "c": 7.67}, "sites": [["Ca", "8r", 0.2477, 0.2477, 0.2427], ["Mn", "1a", 0, 0, 0], ["Mn", "1b", 0, 0, 0.5], ["Mn", "1c", 0.5, 0.5, 0], ["Mn", "2f", 0, 0.5, 0], ["Ti", "1d", 0.5, 0.5, 0.5], ["Ti", "2e", 0, 0.5, 0.5], ["O", "2g", 0, 0, 0.2494], ["O", "2h", 0.5, 0.5, 0.2462], ["O", "4i", 0, 0.5, 0.2465], ["O", "4l", 0.2498, 0, 0], ["O", "4m", 0.2472, 0, 0.5], ["O", "4n", 0.2499, 0.5, 0], ["O", "4o", 0.2495, 0.5, 0.5]]}}, "values": {"formation_energy_eV_per_atom": -2.831, "energy_above_hull_meV_per_atom": 61, "band_gap_eV": 0.79, "density_g_per_cm3": 4.32, "volume_Å3_per_atom": 10.78, "magnetic_order": "ferrimagnetic", "kind_of_order_is_decided_in_this_method": true, "net_moment_μB_per_formula_unit": 3.0, "dimensions_of_bonding": 3, "is_polar": false, "nearest_neighbours_Å": {"Mn–O": 1.85, "Ti–O": 1.88, "Ca–O": 2.63}, "neighbours": {"Ca": "12 O at 2.63 to 2.71 Å [CaO₁₂ cuboctahedron]", "Mn1, Mn2, Mn3 and Mn4": "6 O at 1.85 to 1.90 Å [MnO₆ octahedron]", "Ti1 and Ti2": "6 O at 1.88 to 1.93 Å [TiO₆ octahedron]", "O1, O4 and O6": "2 Mn at 1.88 to 1.90 Å (180° apart) and 4 Ca at 2.63 to 2.65 Å", "O2, O3 and O5": "1 Mn at 1.85 to 1.86 Å, 1 Ti at 1.92 to 1.93 Å (Mn–O–Ti 180°) and 4 Ca at 2.67 to 2.69 Å", "O7": "2 Ti at 1.88 and 1.89 Å (180° apart) and 4 Ca at 2.71 Å"}, "shortest_distances_of_other_pairs_Å": {"Ca–Mn": 3.23, "Ca–Ti": 3.3, "Ca–Ca": 3.69, "Mn–Mn": 3.77, "Mn–Ti": 3.77, "Ti–Ti": 3.78}, "lowest_mixture_of_other_formulas": [{"formula": "Ca2Mn3O8", "space_group": "C2/m", "share_of_atoms": 0.406, "formation_energy_eV_per_atom": -2.432, "structure_is_from": "the Materials Project"}, {"formula": "CaTiO3", "space_group": "Pnma", "share_of_atoms": 0.375, "formation_energy_eV_per_atom": -3.455, "structure_is_from": "the Materials Project"}, {"formula": "Ca2MnO4", "space_group": "I4_1/acd", "share_of_atoms": 0.219, "formation_energy_eV_per_atom": -2.784, "structure_is_from": "the Materials Project"}], "energy_above_that_mixture_meV_per_atom": 61}, "notes_on_the_results": {"notes": ["Through its 12 O, Ca shares faces with 6 Ca, 5 Mn and 3 Ti, and corners with 12 Ca. Through its 6 O, Mn1 shares faces with 8 Ca, and corners with 6 Mn (Mn–O–Mn 180°). Through its 6 O, Mn2 shares faces with 8 Ca, and corners with 2 Mn (Mn–O–Mn 180°) and 4 Ti. Through their 6 O, Mn3 and Mn4 each share faces with 8 Ca, and corners with 4 Mn (Mn–O–Mn 180°) and 2 Ti. Through its 6 O, Ti1 shares faces with 8 Ca, and corners with 2 Mn and 4 Ti (Ti–O–Ti 180°). Through its 6 O, Ti2 shares faces with 8 Ca, and corners with 4 Mn and 2 Ti (Ti–O–Ti 180°).", "No other structure of this formula was found to lie lower.", "Occupations of the d shells' natural orbitals, out of 1 for each spin, with U = 1.7 eV on Mn and 1.4 eV on Ti: Mn1, majority 0.99 × 3, 0.45 × 2 and minority 0.31 × 2, 0.17 × 3; Mn2, majority 0.99 × 3, 0.46, 0.44 and minority 0.34, 0.31, 0.16, 0.15 × 2; Mn3, majority 0.99 × 3, 0.46, 0.44 and minority 0.33, 0.30, 0.16 × 3; Mn4, majority 0.99 × 3, 0.46, 0.44 and minority 0.33, 0.30, 0.17, 0.16 × 2. Other sites are left out.", "Whether the band gap is direct is left open, since the calculated cell is nearly 4 copies of a smaller one, whose bands it folds together."]}, "run_times": {"relaxation_and_ground_state": ["The learned potential PET-OMat, first guess at the structure, which DFT may not use (40 atoms): 11 s on 4 vCPUs (AMD EPYC).", "r²SCAN+U single point, 7 runs (40 atoms): from 28 s to 50 s (both of those: 3×3×3 k-mesh, spin-polarised) on 4 vCPUs (AMD EPYC), summing to 4.8 min.", "r²SCAN+U single point, 31 runs (spin-polarised): from 12 s (40 atoms, 54 k-points, light settings) to 84 s (80 atoms, 45 k-points, light settings) on 16 vCPUs, summing to 17 min.", "r²SCAN+U search for the lowest filling of the orbitals (40 atoms, 8 k-points, spin-polarised, light settings): 71 s on 4 vCPUs (AMD EPYC).", "r²SCAN+U relaxation, 3 runs (spin-polarised): from 28 s (40 atoms, 48 k-points, 4 steps) to 78 s (80 atoms, 32 k-points, 6 steps) on 16 vCPUs (AMD EPYC), summing to 2.5 min.", "r²SCAN+U single point with band energies, 2 runs (40 atoms, 150 k-points, spin-polarised): 32 s (bands at 3 k-points) and 85 s (bands at 54 k-points) on 16 vCPUs (AMD EPYC).", "Together these used 6.1 vCPU-hours."]}}